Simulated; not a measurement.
{"formula": "MgHg3S4", "space_group": "P-43m", "property": "point defect", "of": {"defect": "Li on Mg's site"}, "method": {"name": "DD-RSH-CAM supercell at one k-point, with the atoms held where r²SCAN+rVV10 left them after a search in PBEsol, and corrected for its size", "program": "VASP 6.6.1, with our DFT code for the band gap and the permittivities, and pydefect 0.10.1 for the correction", "known_error": "Four deep acceptors' levels were 0.4 to 1.2 eV deeper than measured."}, "notes": ["Charges from +3 to −1 were calculated, in a supercell of 48 atoms whose images lie 10.1 Å apart. There, at one mean-value k-point, away from Γ, VASP relaxed 17 defect structures with PBEsol, and then, with r²SCAN+rVV10, the best at each charge that the defect held. A relaxation stops, often at its first step in the second functional, once it is predicted to gain under 4 meV more in the first or 8 meV in the second, and that gain is counted. One that runs out of steps may have up to 50 meV left. The size correction (after Kumagai and Oba) uses a static permittivity of 16.6.", "VASP then ran DD-RSH-CAM on four of the defect's structures and on the perfect cell, with the atoms held. Those are the states that were stable in r²SCAN or might become so, and the hybrid hasn't tested any other charge. The valence-band top is the perfect cell's highest level, moved by r²SCAN's step from its k-point to the true top, and the gap of 1.7 eV is DD-RSH-CAM's by our DFT code. These values leave out spin–orbit coupling, which narrows the ground state's gap by 0.03 eV. DD-RSH-CAM's share of exact exchange falls from 100% at short range to 14% at long range, which is the inverse of the crystal's electronic permittivity, and is half way between at 0.4 Å.", "This Li has no valence electron left to give once the defect's charge is −1, so at +1 the further holes are on the host's atoms. Only the nearest neighbours are listed, so longer bonds may be left out.", "The remaining notes are on the crystal's structure and ground state.", "Without spin–orbit coupling, a narrow gap in r²SCAN+rVV10 of a compound of Sb, Te, Hg or Tl can be too wide as well as too narrow."], "caution": "Some of these results are doubtful; see the notes after them.", "values": {"host_band_gap_eV": 1.71, "stable_charges": [1, -1], "further_charges_may_be_stable": true, "transition_levels": [{"charges": "+1/-1", "above_valence_band_eV": 0.73, "below_conduction_band_eV": 0.98}]}, "structure": {"cell": {"a": 5.83}, "sites": [["Mg", "1a", 0, 0, 0], ["Hg", "3c", 0, 0.5, 0.5], ["S", "4e", 0.2422, 0.2422, 0.2422]], "relaxed_in": "r²SCAN+rVV10", "starting_structure": "a calculated one from the Alexandria database"}, "ground_state": {"method": "r²SCAN+rVV10", "program": "our DFT code", "energy_above_hull_meV_per_atom": 54, "magnetic_order": "none"}, "notes_on_the_results": {"notes": ["A charge of +2 isn't counted, since in r²SCAN the last carrier at +2 lies on the host, and is repelled by the defect.", "As the Fermi level rises through the gap, the defect's charge seems to go from +2 to +1, then −1. (+2/+1) isn't settled, and came out 0.17 eV above the valence-band top and 1.54 eV below the conduction-band bottom. (+1/−1) lies 0.73 eV above the valence-band top and 0.98 eV below the conduction-band bottom. It takes more than one electron at once (negative U), and there the charge 0 lies 0.68 eV higher by a hydrogen-like estimate.", "Counting from the valence-band top, the study from r²SCAN+rVV10's energies, in HSE06's gap of 1.4 eV, has (+2/+1) at 0.09 eV; (+1/−1) at 0.36 eV. That puts (+2/+1) 1.28 eV and (+1/−1) 1.01 eV below HSE06's conduction-band bottom. Not all of that study's levels are settled.", "At a charge of −1, it has 4 S at 2.40 Å, where Mg had 4 S at 2.45 Å. At a charge of +1, it has 4 S at 2.29 to 2.40 Å, where Mg had 4 S at 2.45 Å, and lies 0.5 Å off the site, and 2 S atoms have moved 1.0 Å off their sites, and two S have formed a bond of 2.09 Å. At a charge of +2, with one unpaired electron and 64% of the atoms' spin on two S, it has 4 S at 2.29 to 2.41 Å, where Mg had 4 S at 2.45 Å, and lies 0.5 Å off the site, and 2 S atoms have moved 1.0 Å off their sites, and two S have formed a bond of 2.03 Å.", "At a charge of +3, DD-RSH-CAM leaves a force of 1.5 eV/Å, net of any in the perfect cell, on an atom of a localised state that misses being stable by 0.10 eV, so that state might gain up to some tenths of an eV by relaxing.", "That near the valence-band top, and at so high a charge, (+2/+1) may not lie in the gap at all, given the error of the correction for the cell's size."]}, "run_times": {"this_property": ["Our DFT code, r²SCAN DFPT permittivity and Born charges with their ground state (8 atoms, 256 k-points, 9×9×9 k-mesh for the density and further k-points of its own for the field's response): 37 s on 16 vCPUs (AMD EPYC).", "Our DFT code, RPA@r²SCAN dielectric matrix at one q-point with its ground state (8 atoms, 4 k-points, 827 empty bands, 150 eV screening cutoff): 11 s on 16 vCPUs (AMD EPYC).", "Our DFT code, DD-RSH-CAM single point (8 atoms, 5×5×5 k-mesh): 36 s on 16 vCPUs (AMD EPYC).", "Our DFT code, r²SCAN single point, 2 runs (8 atoms): 7 s (54 k-points) and 13 s (256 k-points) on 4 vCPUs (Intel Xeon).", "Our DFT code, r²SCAN single point with band energies, 2 runs (8 atoms, 108 k-points): 5 s (bands at 3 k-points) and 9 s (bands at 51 k-points) on 4 vCPUs.", "Our DFT code, HSE06 single point (8 atoms, 5×5×5 k-mesh): 22 s on 16 vCPUs (AMD EPYC).", "Our DFT code, r²SCAN single point with band energies (8 atoms, 5×5×5 k-mesh, bands at 4 k-points): 6 s on 4 vCPUs (AMD EPYC).", "Our DFT code, r²SCAN DFPT Γ-point phonons, permittivity and Born charges with their ground state (8 atoms, 108 k-points, 9×9×9 k-mesh for the density and further k-points of its own for the field's response): 50 s on 16 vCPUs (AMD EPYC).", "pydefect, finite-size charge corrections, 25 runs: 2 to 3 s each on 4 vCPUs, summing to 62 s.", "Its runs, timed or not, include those on the perfect crystal, and the semilocal search for the defect's structures."]}}